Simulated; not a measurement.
{"formula": "MgNpBr6", "space_group": "C2/m", "property": "magnetic ordering temperature, exchange couplings and magnons", "method": {"name": "r²SCAN+rVV10 fit to collinear orders' energies, with a classical Monte Carlo", "program": "The DFT code and UppASD 6.0.2", "known_error": "Our tests had too few crystals with such spins to give its error."}, "notes": ["The couplings are from the energies of collinear orders, with the relaxed crystal held. 16 runs were made, in cells of up to 32 atoms. The k-meshes have 10 to 24 points.", "The Curie–Weiss temperature is much rougher than an ordering temperature, and can have the wrong sign where couplings compete.", "With the same couplings, quantum spins S would have mean-field and Curie–Weiss temperatures (S + 1)/S times as large as these classical ones.", "The remaining notes are on the crystal's structure and ground state.", "A partly filled 5f shell has several states in r²SCAN, and a calculation can end in one that is up to 0.1 eV per atom above the lowest, with another gap and another ranking of the magnetic orders.", "The ground state's moments on neptunium are the spins alone, without the orbital moments that spin–orbit coupling brings. The real moments on neptunium, and their order, may be quite different, or they may vanish.", "r²SCAN puts the filled 5f levels of neptunium too high and the empty ones too low, so the real gap may be much wider than r²SCAN's, as it was by 1.5 to 2 eV in our tests of three dioxides.", "r²SCAN+rVV10 can choose the wrong magnetic order, or give one to a crystal that really has none."], "caution": "Some of these results are doubtful; see the notes after them.", "structure": {"cell": {"a": 6.722, "b": 11.662, "c": 6.722, "beta": 108.54}, "sites": [["Mg", "2a", 0, 0, 0], ["Np", "2d", 0, 0.5, 0.5], ["Br", "4i", 0.2507, 0, 0.7518], ["Br", "8j", 0.2381, 0.161, 0.2403]], "relaxed_in": "r²SCAN+rVV10", "starting_structure": "a calculated one from the Alexandria database"}, "values": {"neel_temperature_K": null}, "ground_state": {"method": "r²SCAN+rVV10", "program": "dft", "energy_above_hull_meV_per_atom": 20, "magnetic_order": "antiferromagnetic"}, "notes_on_the_results": {"notes": ["The fit is too poor for any of the figures below to be given as a value. Such a misfit comes from couplings of more than two spins, from orbitals that are filled differently in different orders, or from longer couplings than could be fitted.", "They are fitted to E = −Σ J e·e over pairs of unit vectors, so a positive J favours parallel spins. There are 5 couplings, out to 8.7 Å, which take in those of longer bonds. Of the couplings, 4 are too small to tell from none, and taken as none. The fit misses the energies by 0.41 meV per spin, where those energies span 1.0 meV per spin. The spins are Np 3.0 μB, by the orders' net moments. Spin–orbit coupling is left out, and the functional describes the f moments of Np badly, so what follows may be far from the truth.", "The chief couplings in meV, each with the first atom's number of such neighbours and how their spins lie: Np–Np +0.27 (2 at 6.72 Å, opposed).", "All of one atom's couplings add up to: Np −0.55 meV. In such a sum each counts as positive where it favours this order. In the model, parallel spins lie 0.55 meV per spin below this order, with the structure held.", "Cooled in UppASD, the model ends in a spiral or canted state, 0.55 meV per spin below this order. In that state the Np–Np pairs at 6.72 Å that are opposed in this order have a mean cosine of +1.00. The gain is under twice what the fit misses its own energies by, so it doesn't show which state is really lower.", "In a classical Monte Carlo (UppASD) it is disordered even at a twenty-fifth of the 2.1 K of mean field, so no ordering temperature or magnons are given. Its couplings of over a twentieth of the strongest join the spins only into chains. The Curie–Weiss temperature is +2.1 K for these classical spins."]}, "run_times": {"this_property": ["r²SCAN+rVV10 single point, 14 runs (spin-polarised): from 26 s (16 atoms, 24 k-points) to 3.1 min (16 atoms, 18 k-points) on 16 vCPUs, summing to 27 min.", "r²SCAN+rVV10 single point, 2 runs (16 atoms, 18 k-points, spin-polarised): 2.9 to 8.6 min each on 4 vCPUs (Intel Xeon).", "UppASD, classical Heisenberg Monte Carlo temperature scan with the model's ground state (2 spins and 2 couplings per cell, supercells of some thousands of spins): 24 s on 16 vCPUs (AMD EPYC).", "Together these used 8.0 vCPU-hours."]}}